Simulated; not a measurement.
{"formula": "Ag2AlSbS4", "space_group": "P1", "property": "second-order optical susceptibility", "method": {"name": "r²SCAN perturbation theory to third order, for the electrons at low frequency with the ions held", "program": "The DFT code, with our own scripts for the figures over directions", "known_error": "In our tests on CdTe, ZnGeP₂, GaAs and ZnO, whose gaps in r²SCAN are under 1.5 eV, the largest entries were 1.2, 1.2, 1.35 and 3.2 times those measured with infrared light (ZnO's by Zu et al., arXiv:2304.14532), and a smaller entry was far rougher."}, "notes": ["The response has local fields but no excitons, and keeps r²SCAN's own gap, which is about 1.4 eV on its k-mesh, though a mesh can miss the band edges.", "d is half of χ⁽²⁾, in Voigt's notation with x along a and y in the plane of a and b. Symmetry, and Kleinman's at low frequency, gives the entries that aren't listed, and all change sign in the inverted crystal.", "A powder's d is Kurtz and Perry's root mean square over orientations, which ignores phase matching. The largest d is a size, without its sign.", "The values leave out spin–orbit coupling.", "The remaining notes are on the crystal's structure and ground state.", "r²SCAN puts Cu's and Ag's filled d levels too high, so such a compound's gap is typically 0.6 to 1.1 eV too narrow, and can close."], "caution": "The crystal's structure or ground state is in some doubt; see the notes after the results.", "structure": {"cell": {"a": 5.236, "b": 6.054, "c": 6.689, "alpha": 107.03, "beta": 114.08, "gamma": 91.05}, "sites": [["Ag", "1a", 0, 0, 0], ["Ag", "1a", 0.1955, 0.7366, 0.4715], ["Al", "1a", 0.7228, 0.2646, 0.52], ["Sb", "1a", 0.5446, 0.5144, 1.0092], ["S", "1a", 0.0645, 0.5931, 0.7588], ["S", "1a", 0.3604, 0.3904, 0.2597], ["S", "1a", 0.5554, 1.1181, 0.7234], ["S", "1a", 0.8178, 0.9659, 0.2942]], "relaxed_in": "r²SCAN", "starting_structure": "a calculated one from the Alexandria database"}, "values": {"powder_d_pm_per_V": 35.4, "largest_d_with_pump_and_harmonic_polarised_alike_pm_per_V": 68.6, "light_polarised_for_that_d": "at θ = 62° from z and φ = 141° from x", "d_pm_per_V": {"d14": 31.7, "d11": 30.6, "d12": 17.6, "d16": -9.61, "d32": 7.32, "d22": -6.97, "d13": 6.92, "d23": -6.1, "d33": -3.29, "d31": -3.28}, "refractive_indices_for_light_polarised": {"at θ = 60° from z and φ = −138° from x": 2.579, "at θ = 61° from z and φ = −29° from x": 2.611, "at θ = 44° from z and φ = 96° from x": 2.976}, "miller_ratio_pm_per_V": 0.132}, "ground_state": {"method": "r²SCAN", "program": "dft", "energy_above_hull_meV_per_atom": 92, "magnetic_order": "none"}, "notes_on_the_results": {"notes": ["Miller's ratio is the powder's d over the cube of the mean linear susceptibility. The run bounds its own numerical error at 0.08 pm/V in an entry of d.", "The remaining notes are on the crystal's structure and ground state.", "The crystal's relaxation moved far from the starting structure."]}, "run_times": {"this_property": ["r²SCAN DFPT Raman tensors and χ⁽²⁾ with their ground state (8 atoms, 80 k-points, 252-point k-mesh for the density and further k-points of its own for the field's response): 4.4 min on 16 vCPUs (Intel Xeon)."]}}